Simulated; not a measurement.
{"formula": "Na2CuMnO4", "space_group": "P2/m", "property": "band gap", "method": {"name": "HSE06, without phonons or spin–orbit coupling", "program": "dft", "known_error": "In our tests on 44 magnetic insulators of 3d metals, HSE06 missed the measured gap, mostly an edge of absorption, by 0.7 eV on average, and was usually too wide."}, "notes": ["Whether the gap is direct is judged in the zone of the magnetic cell, which is twice as large as the crystal's primitive cell and folds its bands.", "HSE06 can hold up moments and open a false gap in a compound that is really a metal, as many with one d electron or a mixed valence are.", "The remaining notes are on the crystal's structure and ground state.", "r²SCAN binds monovalent Cu in oxides too weakly against divalent Cu and the metal, by about 0.1 eV for each Cu atom in our test against measurement. So it makes Cu₂O unstable against CuO and Cu, though the real one is stable.", "r²SCAN+U can choose the wrong magnetic order, or give one to a crystal that really has none."], "values": {"band_gap_eV": 1.94, "gap_type": "indirect", "least_direct_gap_eV": 1.98, "sizes_of_the_largest_moments_within_atomic_spheres_μB": {"Mn": 3.28}}, "structure": {"cell": {"a": 5.882, "b": 2.801, "c": 5.974, "beta": 116.74}, "sites": [["Na", "1a", 0, 0, 0], ["Na", "1f", 0, 0.5, 0.5], ["Cu", "1e", 0.5, 0.5, 0], ["Mn", "1g", 0.5, 0, 0.5], ["O", "2m", 0.3079, 0, 0.8032], ["O", "2n", 0.2723, 0.5, 0.3153]], "relaxed_in": "r²SCAN+U (U = 1.7 eV on Mn)", "starting_structure": "a calculated one from the Alexandria database"}, "ground_state": {"method": "r²SCAN+U", "program": "dft", "energy_above_hull_meV_per_atom": 42, "band_gap_eV": 0.55, "magnetic_order": "antiferromagnetic"}, "run_times": {"this_property": ["HSE06 single point with band energies (16 atoms, 48 k-points, bands at 5 k-points, spin-polarised): 28 s on 16 vCPUs (AMD EPYC)."]}}